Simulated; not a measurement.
{"formula": "La2Pt3Si", "space_group": "Pmm2", "property": "optical response and colour of a metal", "method": {"name": "r²SCAN", "program": "dft", "known_error": "In our tests on 21 metals, its reflectance near 633 nm missed the measured one by 4 percentage points in the median, but by 19 to 28 in copper, TiN and AuAl₂, and in an earlier test by 38 in VN."}, "notes": ["The spectrum is that of independent particles, without local fields or spin–orbit coupling. The free electrons' damping isn't calculated, but taken as 0.1 eV. The transitions between bands are smeared by 0.1 eV, and their lifetimes, which would smooth peaks and dips, are left out.", "A reflectance is a flat surface's at normal incidence, and the colour is that of its mirror reflection in daylight. They and ε are means over polarisations. The film is free-standing and has that mean ε, and the sunlight is AM1.5G. The sphere is far smaller than the wavelength, and a value for a range is a mean over photon energy.", "r²SCAN misplaces the f levels of La, so the transitions from or to them are unreliable.", "The lowest plasmon is taken as the first energy at which ε₁ rises through zero with an ε₂ under 2, or under 5 if that zero is sharp. The strongest peak of energy loss can lie far higher. Over 8 eV ε₁ often grazes zero, so the plasmon can be many eV wide, and another zero could have counted. Its energy hasn't been tested against measurement."], "values": {"unscreened_plasma_energy_of_free_electrons_eV": 3.56, "least_unscreened_plasma_energy_over_polarisations_eV": 3.2, "polarisation_of_plasmon_and_onset": "along b", "lowest_plasmon_eV": 11.56, "interband_onset_eV": null, "reflectance_percent": {"450 nm": 44, "550 nm": 48, "633 nm": 53, "650 nm": 53}, "permittivity_at_633_nm": {"ε1": -2.7, "ε2": 14}, "interband_ε2": {"0.5 eV": 56, "0.75 eV": 54, "1 eV": 39, "1.25 eV": 29, "1.5 eV": 20, "2 eV": 14, "3 eV": 13, "5 eV": 7.7}, "plasmonic_quality_−ε1/ε2_at_633_nm": 0.19, "colour_CIELAB": {"L*": 75, "a*": 3, "b*": 5, "C*": 5}, "sunlight_absorbed_by_an_opaque_piece_percent": 44, "daylight_through_a_10_nm_film_percent": 34, "width_of_hyperbolic_range_eV": 0.0, "absorption_of_a_small_sphere_in_water_um2_per_um3": {"400 to 700 nm": 17, "700 to 1350 nm": 6.4}, "mean_interband_ε2_from_800_to_2500_nm": 39}, "structure": {"cell": {"a": 4.043, "b": 4.273, "c": 7.782}, "sites": [["La", "1a", 0, 0, 0], ["La", "1b", 0, 0.5, 0.4827], ["Pt", "1c", 0.5, 0, 0.3322], ["Pt", "1c", 0.5, 0, 0.6794], ["Pt", "1d", 0.5, 0.5, 0.117], ["Si", "1d", 0.5, 0.5, 0.8122]], "relaxed_in": "r²SCAN", "starting_structure": "a calculated one from the Alexandria database"}, "ground_state": {"method": "r²SCAN", "program": "dft", "energy_above_hull_meV_per_atom": 39, "magnetic_order": "none"}, "notes_on_the_results": {"notes": ["The free electrons' plasma energy is 3.56 eV (3.4 along a, 4.0 along b and 3.2 along c). The plasmon is given for light polarised along b, where the crystal conducts best. That polarisation's ε₁ first rises through zero at 2.79 eV, but with an ε₂ of 11 that is too damped to count as a plasmon. The lowest zero that is sharp, or has little loss, is the plasmon at 11.56 eV.", "For light polarised along b, the ε₂ of the transitions between bands is already over 1 at 0.3 eV, the lowest energy that is looked at, so no onset is given. A clear window, in which it stays under 1 just above the plasmon, is looked for only where the plasmon lies under 5 eV.", "At 633 nm, by axis, ε is 6.7 + 10i along a, −5.9 + 16i along b and −8.9 + 17i along c. Depending on the polarisation, it reflects 36% along a, 58% along b and 63% along c, a contrast of 27 points.", "The absorption of a small sphere of it in water has no strong, clear peak between 0.5 and 5 eV, but rises to 64 μm² per μm³ by 5 eV. The sphere's plasmon needs ε₁ near −3.5 and a small ε₂.", "From 1.40 eV to 4.17 eV, ε₁ is negative for one polarisation and positive for another, and that is the widest of several such stretches. But to count as hyperbolic it has to be larger in size than ε₂ in both, and no such range is 0.05 eV wide. Within that stretch it comes nearest at 2.00 eV, where ε is 6.8 + 10i along a, −4.9 + 15i along b and −8.3 + 16i along c."]}, "run_times": {"this_property": ["r²SCAN single point with independent-particle optics (6 atoms, 450 k-points, 225-point k-mesh for the optics, 120 bands, k·p interpolation between the k-points): 90 s on 4 vCPUs (AMD EPYC)."]}}